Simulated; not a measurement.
{"formula": "Ca2NiCu3Sb4", "space_group": "P-4m2", "property": "Mössbauer parameters", "of": {"nucleus": "121Sb"}, "method": {"name": "r²SCAN", "program": "dft", "known_error": "In our tests its isomer shifts missed 16 measured ones by 0.5 mm/s on average, and its quadrupole couplings missed 83 measured ones of various elements, three of them Sb's, by 10% in the median."}, "notes": ["The parameters are for atoms at rest. Velocities are for the γ ray of 37.13 keV. The coupling is eQVzz, for the ground level's tabulated quadrupole moment Q of −543 mb (Stone, IAEA, INDC(NDS)-0833, 2021). A site's number counts its element's sites in the structure's order.", "The isomer shift is against InSb, from the density at the nucleus by a straight line that is fitted to the measured shifts of 16 sites. In our tests that line put InSb itself at +0.47 mm/s, and not at zero. How well it ranks similar crystals hasn't been tested.", "Spin–orbit coupling is left out, which can move the gradients at and beside Sb. In our tests it moved some heavy elements' by next to nothing, and Bi's in Bi₂Se₃ by over half."], "caution": "Some of these results are doubtful; see the notes after them.", "structure": {"cell": {"a": 4.455, "c": 10.631}, "sites": [["Ca", "2g", 0, 0.5, 0.2275], ["Ni", "1a", 0, 0, 0], ["Cu", "1b", 0.5, 0.5, 0], ["Cu", "2g", 0, 0.5, 0.6374], ["Sb", "1c", 0.5, 0.5, 0.5], ["Sb", "1d", 0, 0, 0.5], ["Sb", "2g", 0, 0.5, 0.8744]], "relaxed_in": "r²SCAN", "starting_structure": "a calculated one from the Alexandria database"}, "values": {"sites": {"Sb1": {"isomer_shift_mm_per_s": -1.48, "quadrupole_coupling_mm_per_s": 9.98, "Vzz_1e21_V_per_m2": -22.8, "asymmetry": 0, "Vzz_axis": "along c"}, "Sb2": {"isomer_shift_mm_per_s": -1.46, "quadrupole_coupling_mm_per_s": 10.0, "Vzz_1e21_V_per_m2": -22.8, "asymmetry": 0, "Vzz_axis": "along c"}, "Sb3": {"isomer_shift_mm_per_s": 2.1, "quadrupole_coupling_mm_per_s": -1.25, "Vzz_1e21_V_per_m2": 2.85, "asymmetry": 0.31, "Vzz_axis": "at right angles to c"}}, "mean_isomer_shift_mm_per_s": 0.31}, "ground_state": {"method": "r²SCAN", "program": "dft", "energy_above_hull_meV_per_atom": 105, "magnetic_order": "none"}, "notes_on_the_results": {"notes": ["At Sb3, a coarser mesh of k-points changes the quadrupole coupling by 0.10 mm/s.", "By Löwdin's projections, Sb1's valence shell holds 1.75 s and 3.66 p electrons, of which the p orbital along the axis of Vzz holds 1.45 electrons, and the two across it 1.11 each on average; Sb2's valence shell holds 1.76 s and 3.66 p electrons, of which the p orbital along the axis of Vzz holds 1.45 electrons, and the two across it 1.11 each on average; Sb3's valence shell holds 1.60 s and 4.09 p electrons, of which the p orbital along the axis of Vzz holds 1.37 electrons, and the two across it 1.36 each on average. These counts move charge from anions to cations, so they compare only between sites with like neighbours, and to about 0.03 electron. In our tests such counts followed large changes of a gradient, but not always those of about 10%. In a few test crystals an s electron was worth about −19 mm/s of shift, and a p electron +1."]}, "run_times": {"this_property": ["r²SCAN single point with electric field gradients (10 atoms, 1,960 k-points): 30 s on 16 vCPUs (AMD EPYC).", "r²SCAN single point with electric field gradients (10 atoms, 864 k-points): 1.8 min on 4 vCPUs (Intel Xeon).", "r²SCAN single point (10 atoms, 432 k-points): 84 s on 4 vCPUs (Intel Xeon).", "Together these used 21 vCPU-minutes."]}}